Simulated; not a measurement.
{"formula": "Li2AgRhBr6", "space_group": "R3", "property": "relaxed structure and formation energy", "method": {"name": "r²SCAN", "program": "dft", "known_error": "On oxides and halides in our tests, it missed measured formation enthalpies by 0.07 eV per atom and volumes by 1% on average. Its competing phases and elements may have used any of our builds. Put on one zero, their energies agreed within 0.13 meV per atom in nine of ten, but about one magnetic run in fifty ended in another state."}, "notes": ["A learned potential took the relaxation's first steps, and DFT finished it. No distortion of lower symmetry was looked for, except any that an order of spins or orbitals brings, so the crystal may be unstable against one.", "The hull is built from a list of measured and predicted phases of these elements, in the same method. Most of those were relaxed by a learned potential and then loosely by DFT, which in a few left the potential's cell as it was.", "In our tests the cohesive energies of 22 transition metals missed by 0.4 eV per atom on average, and a compound carries its elements' errors in proportion.", "A label such as Li1 counts that element's sites, in the structure's order.", "The formation energy is relative to bcc Li, fcc Ag, fcc Rh and solid Br₂.", "Our list of phases has no other structure of this formula, so none was compared.", "r²SCAN puts Cu's and Ag's filled d levels too high, so such a compound's gap is typically 1 to 2 eV too narrow, and can close."], "structure": {"cell": {"a": 6.709, "c": 18.409}, "sites": [["Li", "3a", 0, 0, 0], ["Li", "3a", 0, 0, 0.4853], ["Ag", "3a", 0, 0, 0.185], ["Rh", "3a", 0, 0, 0.6732], ["Br", "9b", 0.0142, 0.363, 0.4168], ["Br", "9b", 0.0117, 0.7074, 0.5918]], "relaxed_in": "r²SCAN", "before_relaxation": {"source": "a calculated one from the Alexandria database", "space_group": "R3", "cell": {"a": 6.768, "c": 18.491}, "sites": [["Li", "3a", 0, 0, 0], ["Li", "3a", 0, 0, 0.4844], ["Ag", "3a", 0, 0, 0.1855], ["Rh", "3a", 0, 0, 0.6715], ["Br", "9b", 0.0135, 0.3632, 0.4148], ["Br", "9b", 0.0146, 0.7101, 0.5895]]}}, "values": {"formation_energy_eV_per_atom": -0.981, "energy_above_hull_meV_per_atom": 40, "cohesive_energy_eV_per_atom": 2.93, "band_gap_eV": 1.5, "gap_is_direct": false, "least_direct_gap_eV": 1.52, "density_g_per_cm3": 4.89, "volume_Å3_per_atom": 23.92, "magnetic_order": "none", "dimensions_of_bonding": 3, "is_polar": true, "nearest_neighbours_Å": {"Rh–Br": 2.5, "Li–Br": 2.69, "Ag–Br": 2.77}, "neighbours": {"Li1": "6 Br (3 at 2.69 and 3 at 2.71 Å) [LiBr₆ octahedron, angles 80 to 96°]", "Li2": "6 Br (3 at 2.70 and 3 at 2.80 Å) [LiBr₆ octahedron, angles 76 to 100°]", "Ag": "6 Br (3 at 2.77 and 3 at 2.92 Å) [AgBr₆ octahedron, angles 83 to 98°]", "Rh": "6 Br (3 at 2.50 and 3 at 2.52 Å) [RhBr₆ octahedron]", "Br1": "1 Rh at 2.52 Å, 2 Li at 2.70 and 2.71 Å and 1 Ag at 2.92 Å", "Br2": "1 Rh at 2.50 Å, 2 Li at 2.69 and 2.80 Å and 1 Ag at 2.77 Å"}, "shortest_distances_of_other_pairs_Å": {"Li–Ag": 3.41, "Li–Rh": 3.46}, "lowest_mixture_of_other_formulas": [{"formula": "LiBr", "space_group": "P6_3mc", "share_of_atoms": 0.4, "formation_energy_eV_per_atom": -1.743, "structure_is_from": "the Materials Project"}, {"formula": "RhBr3", "space_group": "C2/m", "share_of_atoms": 0.4, "formation_energy_eV_per_atom": -0.582, "structure_is_from": "the Materials Project"}, {"formula": "AgBr", "space_group": "Fm-3m", "share_of_atoms": 0.2, "formation_energy_eV_per_atom": -0.456, "structure_is_from": "the Materials Project"}], "energy_above_that_mixture_meV_per_atom": 40}, "notes_on_the_results": {"notes": ["Through its 6 Br, Li1 shares a face with 1 Ag, edges with 3 Rh, and corners with 6 Li (Li–Br–Li 124 to 137°) and 3 Ag. Through its 6 Br, Li2 shares a face with 1 Rh, edges with 3 Ag, and corners with 6 Li (Li–Br–Li 124 to 137°) and 3 Rh. Through its 6 Br, Ag shares a face with 1 Li, edges with 3 Li, and corners with 3 Li and 6 Rh. Through its 6 Br, Rh shares a face with 1 Li, edges with 3 Li, and corners with 3 Li and 6 Ag.", "The LiBr in the mixture lies 7 meV per atom below its usual form, which is in space group Fm-3m (COD 9008664).", "No moments survive from a start with parallel spins.", "The band gap is indirect, from a point near k = (0.5, −0.22, 0.72) to a point near k = (0.39, −0.27, 1.02). At their nearest, the two edges' k-points lie 0.19 Å⁻¹ apart. The least direct gap lies at a point near k = (0.42, −0.27, 0.99). Here k is in the reciprocal axes of the conventional cell."]}, "run_times": {"relaxation_and_ground_state": ["The learned potential PET-MAD, first guess at the structure, which DFT may not use (10 atoms): 15 s on 4 vCPUs (Intel Xeon).", "r²SCAN single point, 2 runs (10 atoms): 13 s (50 k-points, spin-polarised) and 24 s (196 k-points) on 4 vCPUs (Intel Xeon).", "r²SCAN relaxation (10 atoms, 50 k-points, 7 steps): 16 s on 4 vCPUs (Intel Xeon).", "r²SCAN single point with band energies, 2 runs (10 atoms, 50 k-points): 14 s (bands at 24 k-points) and 24 s (bands at 42 k-points) on 4 vCPUs (Intel Xeon).", "Together these used 7.1 vCPU-minutes."]}}